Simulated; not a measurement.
{"subject": "Diffusion of one Ti adatom on Mg(0001)", "series": ["Adatoms on Mg(0001), in which the adatom changes", "Ti adatoms on metals' close-packed faces, in which the substrate's metal changes"], "substrate": "The cell has Mg₆₄ and one adatom, in 12.71 × 12.71 Å at 60°, and is 23.2 Å high. It was cut from the hcp crystal (a = 3.177 Å in r²SCAN+rVV10, and r²SCAN+rVV10's c/a of 1.618), with close-packed rows along x, and its lowest 32 atoms are held. The clean slab was relaxed in each semilocal method, also from one random shake, which found nothing lower by over 0.02 eV. No other reconstruction was tried, whatever the real face does.", "method": {"r²SCAN+rVV10": "Plane-wave PAW in the DFT code, with a cutoff of 450 eV (the middle of a smooth one), 3 × 3 k-points centred on Γ, Gaussian smearing of 0.15 eV extrapolated to zero, and a dipole correction. Spin is collinear, with a free moment. Each site and saddle is converged to 0.03 eV/Å on DFT's own forces, and each saddle's DFT curvature along its path is negative or nearly zero, unless a doubt says otherwise. Forces had an SCF tolerance of 1e-6 eV an atom, which is looser than the default. Each energy had the default, and the program's search for lower electronic states.", "PBEsol": "Converged in the same way at its own lattice constant (-0.0%), with a cutoff of 420 eV. r²SCAN+rVV10's points didn't give its barriers, so it had a search of its own, from those paths.", "RPBE": "Converged in the same way at its own lattice constant (+1.7%), with a cutoff of 420 eV. Its points began at r²SCAN+rVV10's, and it had no search of its own for other sites or paths.", "search": "The learned potential PET-MAD-S v1.6.0 and then PET-OMat-S v1.0.0, corrected to this case's 15 r²SCAN+rVV10 points, proposed the structures. From 6 unlike places it found 2 sites and traced 2 paths between sites, and 4 exchanges with one surface atom, of which DFT followed the lowest if it came within about 0.6 eV of the hops. Every energy here is DFT's, but which sites a saddle joins, and the stability of each point in other directions, rest on that corrected potential. An exchange that DFT didn't follow can still end far below the adatom's lowest site.", "left_out": "The energies have no zero-point or thermal part, and no spin–orbit coupling. The cell is neutral, and the surface has no defects but those named."}, "known_errors": ["Against 87 measured barriers on flat faces, mostly of metals, r²SCAN+rVV10's median error is 26% (0.08 eV), more often too high than too low, which misses our mark of 20%. Between cases that share an adatom or a substrate and differ by over 0.1 eV, it has the right order in 169 of 186 pairs, with a mean error of 47% of the mean difference. The measurements have errors too, and those of different laboratories sometimes differ severalfold. On the 67 that all three have, the median errors are 25% in r²SCAN+rVV10, 26% in PBEsol and 19% in RPBE.", "Against 26 measured adsorption energies of metal atoms, nearly all on metals, r²SCAN+rVV10's median error is 26% (0.53 eV; always guessing the measured median gives 15%), and it binds too strongly in 21. That misses our mark of 10%.", "A harder search from other starts, begun on another potential, was made for 24 random cases of this sort. It changed none of 31 barriers by over 0.03 eV, and 2 more had a value in only one of the searches. Rearranged structures are only met by chance, and it met one over 0.1 eV below the usual search's lowest in 1 of those cases. In one its lowest site was 1.6 eV (20%) higher.", "In 15 random cases on flat metals, two more layers with a finer k-mesh and more vacuum changed barriers by a mean of 0.01 eV (2% of their mean size) and at most 0.03 eV, and adsorption energies by a mean of 0.04 eV (1% or less of their mean size) and at most 0.14 eV. In 1 case the larger cell gave no barrier. In one more the two cells' lowest sites were unlike structures, 2.8 eV apart.", "In 11 random cases on flat metals, a wider cell changed barriers by a mean of 0.01 eV (3% of their mean size) and at most 0.07 eV, and adsorption energies by a mean of 0.04 eV (1% of their mean size) and at most 0.11 eV. In one more the two cells' lowest sites were unlike structures, 1.1 eV apart."], "meanings": "An adsorption energy is from the clean slab and the free atom, and is negative where the atom binds. A barrier for hopping is the highest saddle on the lowest route that was found from the adatom's lowest site to a copy of it, less that site's energy. A structure counts as rearranged, and not as a site, if an atom of the slab has left its place, or if the adatom lies over 2 Å below where it would touch the slab from above (by covalent radii).", "energies_eV": {"barrier for hopping, in the easiest direction": {"r²SCAN+rVV10": 0.056, "PBEsol": 0.04, "RPBE": 0.046}, "adsorption energy": {"r²SCAN+rVV10": -2.122, "PBEsol": -2.535, "RPBE": -2.014}}, "agreement_between_methods": ["The barrier for hopping spans 0.016 eV among these 3 methods, or 34% of their mean size.", "The adsorption energy spans 0.521 eV among these 3 methods, or 23% of their mean size.", "They agree on the sign of each energy that more than one of them gives."], "rates_per_second": {"about": "At 25, 100, 250 and 400 °C, for crossing one copy of that saddle from the site that its barrier counts from, by transition-state theory with no tunnelling or recrossing. Every method takes r²SCAN+rVV10's prefactors, which treat the adatom alone, on a held slab, as a quantum harmonic oscillator. The prefactors haven't been checked against measurements, and an error of 0.1 eV in a barrier changes a rate 49-fold at 25 °C and 5.6-fold at 400 °C.", "hopping, in the easiest direction": {"prefactor": "2.1e12, 2.1e12, 2.1e12, 2.1e12 (from vibrations of 2.1, 2.2 and 4.4 THz at the site, and 2.3 and 4.3 THz across the saddle)", "note": "The barrier is under 3 kT from 25 °C in r²SCAN+rVV10, PBEsol and RPBE. The motion is then no longer by separate hops, and the rate is only a scale.", "r²SCAN+rVV10": "2.3e11, 3.6e11, 5.9e11, 7.8e11", "PBEsol": "4.3e11, 5.9e11, 8.5e11, 1.0e12", "RPBE": "3.4e11, 4.9e11, 7.4e11, 9.3e11", "fastest_over_slowest": "1.9, 1.6, 1.4, 1.3"}}, "routes_in_r²SCAN+rVV10": {"barrier for hopping, in the easiest direction": "Routes of this height span the whole plane. On the corrected potential one of them has 1 move, of 3.2 Å, and advances by (-3.2, 0.0) Å."}, "sites_and_saddles_in_r²SCAN+rVV10": {"lowest site": {"place": "an fcc hollow (above no atom of the second layer)", "nearest_neighbours_A": "1 Mg at 2.89, 2 Mg at 2.90", "height_over_the_clean_slab's_outermost_atom_A": 2.01, "most_displaced_atom_of_the_slab": "Mg, by 0.19 Å", "adatom's_Hirshfeld_moment_muB": 2.67, "cell's_moment_muB": 2.85, "change_in_the_work_function_eV": -0.48, "atoms_around_the_adatom_A": "Ti 0.00 0.00 0.00; Mg 0.00 -1.88 -2.20; Mg -1.64 0.97 -2.19; Mg 1.64 0.97 -2.18; Mg -3.12 -1.78 -1.92; Mg 3.13 -1.79 -1.92; Mg 0.00 3.64 -1.92"}, "saddle of the hop": {"energy_over_the_lowest_site_eV": 0.056, "place": "0.3 Å from an hcp hollow (above an atom of the second layer)", "nearest_neighbours_A": "1 Mg at 2.87, 1 Mg at 2.89, 1 Mg at 2.99", "height_over_the_clean_slab's_outermost_atom_A": 2.06, "most_displaced_atom_of_the_slab": "Mg, by 0.22 Å", "adatom's_Hirshfeld_moment_muB": 2.66, "cell's_moment_muB": 2.69, "change_in_the_work_function_eV": -0.5, "adatom's_rough_share_of_the_motion_along_the_path": 0.78, "atoms_around_the_adatom_A": "Ti 0.00 0.00 0.00; Mg 1.40 -1.09 -2.26; Mg -0.27 1.79 -2.25; Mg -1.84 -1.04 -2.12; Mg 2.85 1.67 -1.95; Mg -0.24 -3.75 -2.00; Mg -3.39 1.71 -2.00"}}, "in_the_other_searches": {"PBEsol": {"lowest site": {"place": "0.2 Å from a bridge", "nearest_neighbours_A": "2 Mg at 2.78, 1 Mg at 3.06, 1 Mg at 3.29", "size_of_the_adatom's_moment_muB": 2.45}, "saddle of the easiest hop": {"place": "0.8 Å from an hcp hollow (above an atom of the second layer)", "nearest_neighbours_A": "1 Mg at 2.67, 1 Mg at 2.97, 1 Mg at 2.98", "size_of_the_adatom's_moment_muB": 2.44}}}, "clean_surface": {"work_function_eV": {"r²SCAN+rVV10": 3.96, "PBEsol": 3.86, "RPBE": 3.73}}, "free_atom": {"moment_muB": {"r²SCAN+rVV10": 4.0, "PBEsol": 4.0, "RPBE": 3.7}, "note": "Each is that method's lowest state, while the real atom has 2 unpaired electrons (by ASE's table)."}, "run_times": ["r²SCAN+rVV10 relaxation of a bulk metal in the DFT code (2 atoms): 15 s on 8 vCPUs (AMD EPYC).", "r²SCAN+rVV10 relaxation of a clean slab (64 atoms): 142 s on 16 vCPUs (AMD EPYC).", "search for sites and paths on the learned potential PET-MAD-S v1.6.0 (65 atoms): 45 s on 8 vCPUs (Intel Xeon).", "r²SCAN+rVV10 single points that steer the search in the DFT code, 6 runs (65 atoms): 13 to 17 s each on one H100.", "search for sites and paths on the learned potential PET-OMat-S v1.0.0, corrected to the DFT points so far, 6 runs (65 atoms): 91 to 355 s each on 8 vCPUs (AMD EPYC, Intel Xeon).", "r²SCAN+rVV10 points that settle a minimum, and its search for lower states, in the DFT code, 3 runs (65 atoms): 35 to 40 s each on one H100.", "r²SCAN+rVV10 points that settle a saddle, and its search for lower states, in the DFT code (65 atoms): 51 s on one H100.", "r²SCAN+rVV10 single point of a clean slab, with the search for lower states, in the DFT code (64 atoms): 157 s on 16 vCPUs (AMD EPYC).", "r²SCAN+rVV10 states of a free atom in the DFT code (1 atoms): 146 s on 8 vCPUs (AMD EPYC).", "r²SCAN+rVV10 single points for the adatom's vibrations in the DFT code, 2 runs (65 atoms): 30 to 60 s each on one H100.", "PBEsol relaxation of a bulk metal in the DFT code (2 atoms): 7 s on 8 vCPUs (AMD EPYC).", "PBEsol relaxation of a clean slab, 2 runs (64 atoms): 26 to 138 s each on 16 vCPUs (AMD EPYC, Intel Xeon).", "PBEsol single point of a clean slab, with the search for lower states, in the DFT code (64 atoms): 162 s on 16 vCPUs (Intel Xeon).", "PBEsol states of a free atom in the DFT code (1 atoms): 24 s on 8 vCPUs (AMD EPYC).", "PBEsol points that settle a minimum, and its search for lower states, in the DFT code, 2 runs (65 atoms): 26 to 35 s each on one H100.", "PBEsol points that settle a saddle, and its search for lower states, in the DFT code, 2 runs (65 atoms): 26 to 50 s each on one H100.", "PBEsol single points that steer the search in the DFT code (65 atoms): 12 s on one H100.", "RPBE relaxation of a bulk metal in the DFT code (2 atoms): 7 s on 8 vCPUs (AMD EPYC).", "RPBE relaxation of a clean slab, 2 runs (64 atoms): 17 to 274 s each on 16 vCPUs (AMD EPYC, Intel Xeon).", "RPBE single point of a clean slab, with the search for lower states, in the DFT code (64 atoms): 136 s on 16 vCPUs (AMD EPYC).", "RPBE states of a free atom in the DFT code (1 atoms): 65 s on 8 vCPUs (AMD EPYC).", "RPBE points that settle a minimum, and its search for lower states, in the DFT code, 2 runs (65 atoms): 33 to 47 s each on one H100.", "RPBE points that settle a saddle, and its search for lower states, in the DFT code (65 atoms): 32 s on one H100."]}